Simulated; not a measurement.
{"formula": "BaNi4O8", "space_group": "R-3m", "property": "vacancy", "of": {"defect": "Ni vacancy", "charge": 0}, "method": {"name": "r²SCAN+U (U = 2.4 eV on Ni) supercell, relaxed in a fixed cell", "program": "dft"}, "notes": ["Those differ slightly, which adds to the error of any difference between the runs, and can by itself fail a check.", "Only the neutral defect was calculated, though in a crystal with a gap a charged one may cost less.", "An element's sites are numbered in the order in which the structure lists them.", "The remaining notes are on the crystal's structure and ground state.", "In our tests on oxides of divalent Mn or Ni, the gap in r²SCAN with a U was mostly too narrow, by up to 1.8 eV.", "r²SCAN+U can choose the wrong magnetic order, or give one to a crystal that really has none."], "structure": {"cell": {"a": 5.674, "c": 19.099}, "sites": [["Ba", "3a", 0, 0, 0], ["Ni", "3b", 0, 0, 0.5], ["Ni", "9d", 0.5, 0, 0.5], ["O", "6c", 0, 0, 0.2168], ["O", "18h", 0.1565, 0.8435, 0.1151]], "relaxed_in": "r²SCAN+U (U = 2.4 eV on Ni)", "starting_structure": "a calculated one from the Materials Project"}, "values": {"formation_energy_with_its_atom_put_in_its_element_eV": null, "element_as": null, "change_of_net_moment_muB": null}, "ground_state": {"method": "r²SCAN+U", "program": "dft", "energy_above_hull_meV_per_atom": 48, "magnetic_order": "antiferromagnetic"}, "notes_on_the_results": {"notes": ["Its energy isn't settled. The crystal itself has a lower form, into which the defect lets it relax. With the atom put back, the supercell of 78 atoms relaxes to 3 meV per atom under the crystal, or 0.22 eV in all. There O has moved furthest, by 0.20 Å, and to within 0.1 Å the space group is P-1. In a supercell of 78 atoms that repeats every 10.8 Å, the calculation gave 4.81 eV for the vacancy on Ni2, against Ni's fitted energy. The vacancy is set against the supercell relaxed without it, which lies 0.22 eV under the undistorted crystal. A lone vacancy's energy in this crystal may be very different, so nothing here counts as a value. A learned potential (PET-OMat) gave DFT its first guess. Two further starting structures for DFT, on one of the sites, had a new bond between two of the vacancy's anions. Those gave no clearly lower form."]}, "run_times": {"this_property": ["The learned potential PET-OMat, relaxations of a supercell with a vacancy (77 atoms, 3 defect positions): 1.7 min on 16 vCPUs (AMD EPYC).", "r²SCAN+U relaxation in a fixed cell, 19 runs (12 k-points, spin-polarised): from 1.7 min (77 atoms, 7 steps) to 25 min (78 atoms, 13 steps) on 16 vCPUs, summing to 3.1 h.", "r²SCAN+U relaxation in a fixed cell, 2 runs (77 atoms, 12 k-points, spin-polarised, 10 steps): 12 to 26 s each on one H100 GPU.", "r²SCAN+U single point, 2 runs (26 atoms, spin-polarised): 56 s (36 k-points) and 1.9 min (144 k-points) on 4 vCPUs (Intel Xeon).", "r²SCAN+U single point (77 atoms, 48 k-points, spin-polarised): 8 s on one H100 GPU.", "r²SCAN+U single point, 3 runs (77 atoms, 48 k-points, spin-polarised): 6.8 to 21 min each on 16 vCPUs (AMD EPYC), summing to 35 min.", "r²SCAN+U relaxation in a fixed cell, with its SCF unconverged (77 atoms, 12 k-points, spin-polarised): 32 min on 16 vCPUs (Intel Xeon).", "r²SCAN+U relaxation in a fixed cell (77 atoms, 12 k-points, spin-polarised, 17 steps): 16 min on one H100 GPU.", "r²SCAN+U relaxation in a fixed cell (77 atoms, 12 k-points, spin-polarised, 10 steps): 57 min on 16 vCPUs (AMD EPYC).", "r²SCAN+U single point (78 atoms, 48 k-points, spin-polarised): 6.8 min on 32 vCPUs (AMD EPYC).", "Together these used 87 vCPU-hours and 17 min of an H100.", "Its runs, timed or not, include those on the perfect crystal, but not any shared ones behind its element's energy."]}}